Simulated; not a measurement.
{"formula": "CsRe3S4Br2", "space_group": "P2_1/c", "property": "spin–orbit splittings at the band edges", "method": {"name": "r²SCAN with spin–orbit coupling", "program": "dft", "known_error": "In our tests on 11 semiconductors with no atom heavier than tellurium, r²SCAN's split-off energies were typically 5% under the measured ones (in Carrier and Wei, arXiv:cond-mat/0403409), while its gaps are usually too narrow, and its spin splittings have had only one test against measurement (Sakano et al., arXiv:1205.3005)."}, "notes": ["The bands, and so the gap, were made self-consistent with spin–orbit coupling, with no atom moved.", "The crystal has an inversion, which with time reversal keeps every level twofold, so no band's spins are split.", "Coordinates of k are in the reciprocal axes of the conventional cell.", "The remaining notes are on the crystal's structure and ground state.", "The gap in r²SCAN+rVV10 is typically 20 to 30% too narrow, by our tests."], "structure": {"cell": {"a": 6.374, "b": 18.376, "c": 9.81, "beta": 114.3}, "sites": [["Cs", "4e", 0.0524, 0.1913, 0.0632], ["Re", "4e", 0.1411, 0.5818, 0.1058], ["Re", "4e", 0.1761, 0.0586, 0.6578], ["Re", "4e", 0.2175, 0.0061, 0.4253], ["S", "4e", 0.0911, 0.5264, 0.3145], ["S", "4e", 0.1717, 0.6225, 0.8811], ["S", "4e", 0.2362, 0.1342, 0.4761], ["S", "4e", 0.499, 0.017, 0.3104], ["Br", "4e", 0.3253, 0.6992, 0.2431], ["Br", "4e", 0.4145, 0.141, 0.874]], "relaxed_in": "r²SCAN+rVV10", "starting_structure": "a measured one from the Crystallography Open Database"}, "values": {"r²SCAN_gap_without_the_coupling_eV": 2.05, "r²SCAN_gap_with_the_coupling_eV": 1.96, "valence_top_at": "near k = (0.17, 0.5, −0.33)", "conduction_bottom_at": "near k = (0.5, 0.33, −0.5)", "valence_spin_splitting_meV": 0, "valence_spin_splitting_coefficient_α_eV_Å": 0, "conduction_spin_splitting_meV": 0, "conduction_spin_splitting_coefficient_α_eV_Å": 0}, "ground_state": {"method": "r²SCAN+rVV10", "program": "dft", "energy_above_hull_meV_per_atom": 0, "magnetic_order": "none"}, "notes_on_the_results": {"notes": ["Without the coupling, neither edge is a threefold level that lies clear of the other bands, so no split-off energy is given."]}, "run_times": {"this_property": ["r²SCAN single point (40 atoms, 10 k-points): 25 s on 4 vCPUs (AMD EPYC).", "r²SCAN single point (40 atoms, 48 k-points): 23 s on 16 vCPUs (AMD EPYC).", "r²SCAN single point with band energies, 3 runs (40 atoms, 10 k-points): from 27 s (bands at 31 k-points) to 35 s (bands at 44 k-points) on 16 vCPUs (AMD EPYC), summing to 95 s.", "r²SCAN+SOC single point with band energies (40 atoms, 10 k-points, with a search for the band edges over many further k-points): 81 s on 16 vCPUs (AMD EPYC).", "Together these used 55 vCPU-minutes."]}}